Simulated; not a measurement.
{"film": "amorphous Ga₂O₃", "defect": "one added O", "method": "Plane-wave PAW DFT in our DFT code, at the one k-point (¼, ¼, ¼) and at the film's own fixed lattice. r²SCAN found the structures, with the middle of a smooth cutoff at 330 eV in the searches and then at 540 eV. HSE06, DD-PBE0 and HISS are single points at those structures, at 510 eV. DD-PBE0 has 1/ε∞ = 0.307 of exact exchange, by the film's calculated ε∞, and HISS is a double range-separated hybrid. An even number of electrons was relaxed without spin, and then tested for a lower magnetic state in r²SCAN, but in the hybrids only at a peroxide's saddles with a narrow gap. \"HSE06, relaxed\" is no single point, but has each structure converged again in HSE06. At each charge DFT relaxed starting structures about the site. Where a first round of those gave a form of the wanted sort, with an even number of electrons, a learned potential proposed more. The lowest form of that sort was taken, which needn't be the lowest in the cell. Where hops were searched, it then settled, step by step, into any lower minimum that it reaches with its charge kept, either over less than 0.2 eV or, if that minimum is no hop away, by a way no higher than its lowest hop. The film wasn't annealed about it. At −2 the added O is an oxide ion like the rest, and is taken to be the one that is left over when all O are matched to the perfect film's sites by the least movement. At 0 two O are bonded, as a peroxide. The first starts lay within about 3.5 Å of the chosen O, and were followed wherever they relaxed to. The charge −1, which has one hole within 4.2 Å of the added O, was searched from their forms. A single hole counts as trapped if two atoms have at least 0.45 of its spin in r²SCAN, by Hirshfeld's moments. r²SCAN tends to spread a hole, and to distort the film too little about it. It may find none where a hybrid would, and the hybrids' single points may bind one too weakly. That, or a missed form, would make the correlation energy U too low. So a hole was also relaxed in HSE06 directly, with the metals pushed back from one O near the defect, and the spin set there. It began from r²SCAN's lowest minimum, or from the form with no hole, and r²SCAN's starts may include its result. In \"HSE06, relaxed\", levels and comparisons between sites take the lower of the two forms, unless that hole went over 4.2 Å away. Where it's over 0.1 eV the lower, those comparisons leave out the other methods' values that involve this charge, as a film's means always do. They leave out those values in every method where HSE06's hole didn't stay at the defect, and r²SCAN's lies over 0.2 eV above one that spread or went elsewhere. A formation energy has the Fermi level at the same method's conduction edge, counts O from ½O₂ at rest, and has Kumagai and Oba's correction for a charge's images. A level (q/q′) is the Fermi level at which those charges' lowest forms tie. Unless they say otherwise, levels are counted from the same method's conduction edge in the perfect cell, with its atoms at rest, so a positive one is in the band. The valence edge is that cell's highest filled level, and a level under it means that the holes would rather be in the band. Two charges' forms may lie at different places, and what is calculated from both then includes the energy of that move. A site that has no such form, as one that traps nothing, has no value. Two sites that lead to one form count once. Each quantity is over the sites that have it in all the methods shown, if there are at least four, and a method that lacks over a fifth of its sites isn't shown. Any groups are by the metals about the defect's anion, or for a level or a filling about the O that was taken out.", "film's_making": "The film is modelled by 8 cubic, periodic and stoichiometric cells of 180 atoms, with no surface and no hydrogen of their own. A learned potential cooled each from a melt, at 10 K/ps from 1,900 to 700 K, at no pressure. r²SCAN relaxed the cells to zero pressure, though a cube keeps a shear stress of about 1 GPa, and aged them: it put a vacancy (neutral, and +2) or a proton at each O, or a hydride beside each metal atom, relaxed, undid that and relaxed again, and kept any form that was over 0.04 eV lower with no O–O or metal–metal bond. A wider search can still find lower ones. A sputtered or ALD film isn't made so, and its structure may differ.", "known_errors": {"levels": "At 30 sites of ten such defects in three compositions, r²SCAN's search was repeated with up to twice the starts and other random shakes. Of their 55 forms, 51 kept their energy within 0.05 eV. The other four differed by 0.3 to 0.5 eV (20 to 35% of r²SCAN's mean gap), two each way, so a search can miss a lower form. In cells four times as large, relaxed again in r²SCAN at the lower cutoff and with no new search, 55 formation energies moved by 0.13 eV, and 39 levels by 0.12 (root mean squares; both about 9% of that gap). Those of charged added O, of two holes and of two trapped electrons moved by up to 0.5. At the same structures, 16 r²SCAN levels differed in VASP by 0.04 eV, and 47 formation energies by 0.08 (root mean squares; 3 and 6% of that gap). From each method's conduction edge, 27 two-electron levels of added O, and of N, F or Cl in an O's place, lay on average 0.60 eV higher in r²SCAN than in the RPA with G₀W₀'s edge, and 0.42 higher in HSE06 (20 and 14% of G₀W₀'s gap). DD-PBE0's and HISS's differed from the RPA's by 2 and 4% of it (root mean squares)."}, "lab_check": {"levels": "No energy or level of this defect in an amorphous film was compared with a measurement, so those and their trends with composition are unchecked. We found no sound measured energy of a peroxide of In, Ga or Zn. In crystals, the enthalpies of making Li₂O₂, SrO₂ and BaO₂ from their metals' oxides and O₂ were compared with measured ones, at 298 K and with r²SCAN's harmonic modes. HSE06's were too high by 0.29 eV for each added O (a root mean square; 49% of their size), which misses our bar of 0.2 eV, DD-PBE0's by 49%, HISS's by 41% and r²SCAN's by 27%. HSE06's changes between metals were off by 17% of the measured changes, within our bar of 50%. HSE06's gap of amorphous InGaZnO₄ is 21% under measured ones, and DD-PBE0's and HISS's are 8 to 9% over."}, "density_g/cm³": 5.26, "sites": "16 in 8 cells, each an O that was chosen at random, apart from its cell's others", "of_which_had_their_hops_searched,_and_so_could_settle_lower": 16, "mean_gap_eV": {"r²SCAN": 2.41, "HSE06": 3.57, "DD-PBE0": 4.87, "HISS": 4.62, "HSE06, relaxed": 3.6}, "sites_with_a_form_from_r²SCAN's_search,_by_charge": {"0": 16, "−1": 16, "−2": 16}, "sites_with_both_even_charges,_by_the_stablest_at_the_conduction_edge": {"r²SCAN": {"−2": 16}, "HSE06": {"−2": 16}, "DD-PBE0": {"−2": 16}, "HISS": {"−2": 16}, "HSE06, relaxed": {"−2": 16}}, "the level (0/−2) from the conduction edge, in eV": {"sites": 16, "mean": {"r²SCAN": -1.44, "HSE06": -1.67, "DD-PBE0": -2.22, "HISS": -2.13, "HSE06, relaxed": -1.69}, "standard_deviation": {"r²SCAN": 0.18, "HSE06": 0.17, "DD-PBE0": 0.18, "HISS": 0.18, "HSE06, relaxed": 0.17}, "least": {"r²SCAN": -1.71, "HSE06": -1.92, "DD-PBE0": -2.49, "HISS": -2.44, "HSE06, relaxed": -1.95}, "most": {"r²SCAN": -1.03, "HSE06": -1.26, "DD-PBE0": -1.8, "HISS": -1.69, "HSE06, relaxed": -1.28}}, "the level (0/−1) from the conduction edge, in eV": {"sites": 16, "mean": {"HSE06, relaxed": -1.26}, "standard_deviation": {"HSE06, relaxed": 0.23}, "most": {"HSE06, relaxed": -0.61}}, "the level (−1/−2) from the conduction edge, in eV": {"sites": 15, "mean": {"HSE06, relaxed": -2.13}, "standard_deviation": {"HSE06, relaxed": 0.25}, "least": {"HSE06, relaxed": -2.52}, "most": {"HSE06, relaxed": -1.61}}, "the level (0/−2) over the valence edge, in eV": {"sites": 16, "mean": {"r²SCAN": 0.96, "HSE06": 1.89, "DD-PBE0": 2.64, "HISS": 2.49, "HSE06, relaxed": 1.9}, "standard_deviation": {"r²SCAN": 0.2, "HSE06": 0.2, "DD-PBE0": 0.2, "HISS": 0.22, "HSE06, relaxed": 0.19}, "least": {"r²SCAN": 0.6, "HSE06": 1.51, "DD-PBE0": 2.25, "HISS": 2.04, "HSE06, relaxed": 1.56}, "most": {"r²SCAN": 1.48, "HSE06": 2.42, "DD-PBE0": 3.17, "HISS": 3.03, "HSE06, relaxed": 2.43}}, "the level (0/−1) over the valence edge, in eV": {"sites": 16, "mean": {"HSE06, relaxed": 2.33}, "standard_deviation": {"HSE06, relaxed": 0.23}, "most": {"HSE06, relaxed": 3.1}}, "the level (−1/−2) over the valence edge, in eV": {"sites": 15, "mean": {"HSE06, relaxed": 1.47}, "standard_deviation": {"HSE06, relaxed": 0.28}, "least": {"HSE06, relaxed": 0.98}, "most": {"HSE06, relaxed": 2.03}}, "the correlation energy U, which is the second electron's level less the first's, in eV": {"sites": 16, "mean": {"HSE06, relaxed": -0.86}, "least": {"HSE06, relaxed": -1.34}, "most": {"HSE06, relaxed": 0.01}}, "the formation energy at charge 0, in eV": {"sites": 16, "mean": {"r²SCAN": 0.89, "HSE06": 1.06, "DD-PBE0": 1.04, "HISS": 0.99, "HSE06, relaxed": 1.05}, "standard_deviation": {"r²SCAN": 0.27, "HSE06": 0.28, "DD-PBE0": 0.29, "HSE06, relaxed": 0.28}, "least": {"r²SCAN": 0.37, "HSE06": 0.54, "DD-PBE0": 0.53, "HISS": 0.41, "HSE06, relaxed": 0.53}, "most": {"r²SCAN": 1.39, "HSE06": 1.54, "DD-PBE0": 1.51, "HISS": 1.47, "HSE06, relaxed": 1.52}}, "the formation energy at charge −1, in eV": {"sites": 15, "mean": {"HSE06, relaxed": -0.2}, "standard_deviation": {"HSE06, relaxed": 0.33}, "most": {"HSE06, relaxed": 0.36}}, "the formation energy at charge −2, in eV": {"sites": 15, "mean": {"r²SCAN": -1.99, "HSE06": -2.28, "DD-PBE0": -3.4, "HISS": -3.27, "HSE06, relaxed": -2.33}, "standard_deviation": {"r²SCAN": 0.36, "HSE06": 0.37, "DD-PBE0": 0.38, "HISS": 0.43, "HSE06, relaxed": 0.37}, "least": {"r²SCAN": -2.72, "HSE06": -3.05, "DD-PBE0": -4.22, "HISS": -4.18, "HSE06, relaxed": -3.1}, "most": {"r²SCAN": -1.39, "HSE06": -1.69, "DD-PBE0": -2.73, "HISS": -2.44, "HSE06, relaxed": -1.73}, "HSE06's_mean_by_the_metals": {"Ga3": "-2.30 at 9 sites", "Ga4": "-2.17 at 4 sites"}}}